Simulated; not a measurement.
{"formula": "KCoTiO4", "space_group": "I-4", "property": "magnetic ground state among collinear orders", "method": {"name": "r²SCAN+U (U = 2.3 eV on Co and 1.4 eV on Ti)", "program": "dft", "known_error": "On oxides and halides with a U in our tests, it told rightly whether a magnet has a net moment or is an antiferromagnet in 158 of 184, missed measured ordered moments by 0.3 μB on average, and gave an order to 10 of 11 that really have none. Its competing phases and elements may have used any of our builds. Put on one zero, their energies agreed within 0.13 meV per atom in nine of ten, but about one magnetic run in fifty ended in another state."}, "notes": ["The moments are spins alone, and a site's is that within a sphere whose radius is about 0.4 of its atom's shortest bond.", "In our tests on oxides, the gap in r²SCAN with a U missed measured ones by 0.5 eV on average, and was about as often too wide as too narrow."], "caution": "Some of these results are doubtful; see the notes after them.", "values": {"magnetic_order": "antiferromagnetic", "kind_of_order_is_decided_in_this_method": true, "net_moment_μB_per_formula_unit": 0.0, "site_moments_μB": {"Co": [2.85, -2.85], "O": [0.16, -0.16]}, "list_of_orders": [{"order": "the ground state's order (spins opposed in all of the Co–Co pairs at 5.49 Å and none at 5.67 Å)", "energy_meV_per_magnetic_atom": -12.1}, {"order": "spins opposed in half of the Co–Co pairs at 5.49 Å and half at 5.67 Å", "energy_meV_per_magnetic_atom": -6.0}, {"order": "spins opposed in half of the Co–Co pairs at 5.49 Å and all at 5.67 Å", "energy_meV_per_magnetic_atom": -5.9}, {"order": "parallel spins", "energy_meV_per_magnetic_atom": 0}]}, "structure": {"cell": {"a": 5.665, "c": 7.496}, "sites": [["K", "2a", 0, 0, 0], ["Co", "2c", 0, 0.5, 0.25], ["Ti", "2b", 0, 0, 0.5], ["O", "8g", 0.1189, 0.2365, 0.3627]], "relaxed_in": "r²SCAN+U (U = 2.3 eV on Co and 1.4 eV on Ti)", "starting_structure": "a calculated one from the Alexandria database"}, "ground_state": {"method": "r²SCAN+U", "program": "dft", "energy_above_hull_meV_per_atom": 125}, "notes_on_the_results": {"notes": ["By their coarse meshes of k-points, the list's energies can be several meV off.", "Spins are opposed in all of the Co–Co pairs at 5.49 Å and in none at 5.67 Å. The spins form alternating (001) layers, 3.7 Å apart.", "This is the lowest state found from five collinear starts. The list's distances and energies, per Co, are from rougher runs with fewer k-points, on the structure relaxed from parallel spins. With the two compared states relaxed and with the full k-points, this state lies 12.1 meV per Co below parallel spins. The list leaves out the state without moments, which lies at +2104.", "The electrons with a U may settle in several states, and this is the lowest that a search found in this cell."]}}